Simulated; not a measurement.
{"formula": "Na2Ag2MnCl6", "space_group": "C2/m", "property": "Bader charges", "method": {"name": "r²SCAN+U+rVV10 (U = 1.7 eV on Mn), with Bader's analysis of the density", "program": "our DFT code", "known_error": "In our tests on over 100 crystals, our DFT code's and VASP's mean charges of an element differed by 0.01 e in the median, and by about 0.3 e at most, in perchlorates, where our DFT code's match a calculation with all the electrons."}, "notes": ["A Bader charge is not an oxidation state: in a salt it's usually smaller, and in an alloy it also counts how the atoms share the space.", "Our own script averages the atoms' charges, and gives any maximum of the density on a bond between two like atoms of a non-metal or metalloid to those atoms.", "The remaining notes are on the crystal's structure and ground state.", "In our tests on five chlorides and bromides, the gap in r²SCAN with a U was up to 1.5 eV too narrow.", "r²SCAN+U+rVV10 can choose the wrong magnetic order, or give one to a crystal that really has none."], "caution": "The crystal's structure or ground state is in some doubt; see the notes after the results.", "structure": {"cell": {"a": 6.789, "b": 11.554, "c": 6.592, "beta": 109.94}, "sites": [["Na", "4g", 0, 0.3354, 0], ["Ag", "4h", 0, 0.1759, 0.5], ["Mn", "2a", 0, 0, 0], ["Cl", "4i", 0.2263, 0, 0.7676], ["Cl", "8j", 0.234, 0.1584, 0.2413]], "relaxed_in": "r²SCAN+U+rVV10 (U = 1.7 eV on Mn)", "starting_structure": "a calculated one from the Alexandria database"}, "values": {"mean_charges_e": {"Na": 0.88, "Ag": 0.62, "Mn": 1.45, "Cl": -0.74}, "mean_basin_volumes_Å3": {"Na": 8.8, "Ag": 19.4, "Mn": 11.4, "Cl": 29.0}}, "ground_state": {"method": "r²SCAN+U+rVV10", "program": "our DFT code", "energy_above_hull_meV_per_atom": 22, "magnetic_order": "antiferromagnetic"}, "notes_on_the_results": {"notes": ["The remaining notes are on the crystal's structure and ground state.", "The crystal's relaxation moved far from the starting structure."]}, "run_times": {"this_property": ["Our DFT code, r²SCAN+U+rVV10 single point with Bader charges (22 atoms, 96 k-points, spin-polarised): 64 s on 16 vCPUs (Intel Xeon)."]}}